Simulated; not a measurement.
{"property": "binding energies and charge levels of a defect pair", "host": "crystalline InGaZnO₄, with Ga and Zn ordered in rows", "formula": "InGaZnO4", "space_group": "P2/m", "defect": "Sn on a site of In next to Sn on a site of In", "symbol": "Sn_In–Sn_In", "method": "The defects' values and the gaps are calculated by DFT, and not measured. The main ones are the hybrid HSE06's, with PBE0's and r²SCAN's beside them where those were obtained. The program is the DFT code, a plane-wave PAW code, at 420 eV, with one mean-value k-point in each supercell. In every functional the cell is held at r²SCAN's lattice, and the host's sites and the distances between them are r²SCAN's. At each charge r²SCAN relaxed many starts in the small cell (sites, bonds made or broken, spins and random moves), and the best of those in the main cell. HSE06 then relaxed the best few at the charges that might be stable, with further starts where a carrier might settle on one atom. PBE0, whose gap is wider, relaxed HSE06's lowest states again. Charged cells have Kumagai and Oba's correction (Phys. Rev. B 89, 195205), by our own code, with the static permittivity. Band edges are the perfect crystal's in the same functional, a hybrid's from a coarse mesh plus r²SCAN's change to a fine one, and they aren't shifted to the measured gap. As a check of the size, r²SCAN's lowest structures were relaxed again in the large cell. There is no spin–orbit coupling, dispersion term or vibrational energy. Each run's spin is collinear and fixed. Open shells with no net spin were tried only on dangling bonds in a covalent crystal, or where some moments had turned over by themselves. Holes on separate anions were mostly tried only with parallel spins, so their net spin is undecided.", "known_error": "Against 60 measured levels of pairs, most of them in Si and none a deep one in an oxide, this method's HSE06 missed by 0.09 eV on average and by at most 0.42, so close levels or spins may be in the wrong order, and 14 of the 60 came out metastable or at or beyond a band's edge. Against 18 measured binding energies HSE06 missed by 0.21 eV on average and by at most 0.74, nearly always binding too strongly. Other functionals' values weren't checked against measurements. Levels in wide-gap oxides and nitrides are probably less sure, since they move with the share of exact exchange. The large cell moved about 95% of r²SCAN's levels and bindings by 0.09 eV or less, though it tends to move a layered host's further. Searching 61 defects again, with three times the random moves, found a lower state in HSE06 for 5 of them, by 0.2 to 0.5 eV, and at 7 of 183 stable charges.", "definitions": "The two parts are nearest neighbours of their kinds of site, and an interstitial lies beside its partner or on an atom beside it. A binding energy is the separate parts' energy less the pair's, so it's positive where they attract. At a fixed charge the parts share it in the cheapest way that their counted states allow, which may leave a hole (h⁺) or an electron (e⁻) to the crystal. At a given Fermi level each has its own stable charge, and electrons come and go at that level. A neutral defect is the lowest of its neutral state and its charged ones with their carriers given to the crystal, at the band's edge or self-trapped. Each charge has the lowest sites, shape and spin that were found for it, so a level may join states on unlike sites. Levels are thermodynamic. Stable charges, structures and unlabelled values are HSE06's. A level at or just beyond an edge is of a localised state, and may lie inside the real gap, above all where HSE06's is too narrow. Another functional's values are for the same charges, from its own valence band, and may lie outside its own gap. They're left out where no such state was obtained in it, or its lowest isn't counted. A state isn't counted if a carrier has over 30% of its weight spread on the far half of the atoms, so shallow, hydrogen-like levels are missing, and such a donor or acceptor shows as charged across the gap. Nor is one in which the host breaks down at an extreme charge, by joining its anions with more holes than the parts bring or by further atoms leaving their sites, though most that have a milder charge's shape do count, as do most pairs with v_O at +2. Such states weren't searched in full. A state's energy is its cell's less the perfect cell's, with its electrons exchanged at the valence band's top and no reservoir for its atoms. Its nearest atoms are in Å from its middle. An atom's moment is the spin in its share of the cell, which can be a neighbour's dangling bond's. A small v is a vacancy.", "notes_with_values_in_HSE06_unless_they_name_another_method": [], "band_gap_eV": {"HSE06": 2.98, "PBE0": 3.68, "r2SCAN": 1.78}, "binding_energies": {"at_fixed_charge": [{"reaction": "Sn_In(+1) + Sn_In(+1) → Sn_In–Sn_In(+2)", "binding_eV": {"HSE06": -0.44, "PBE0": -0.44, "r2SCAN": -0.43, "r2SCAN_in_the_large_cell": -0.43}}], "by_fermi_level_in_HSE06": [{"fermi_level": "the valence band's top", "reaction": "Sn_In(+1) + Sn_In(+1) → Sn_In–Sn_In(+2)", "binding_eV": {"HSE06": -0.44}}, {"fermi_level": "mid-gap", "reaction": "Sn_In(+1) + Sn_In(+1) → Sn_In–Sn_In(+2)", "binding_eV": {"HSE06": -0.44}}, {"fermi_level": "the conduction band's bottom", "reaction": "Sn_In(+1) + Sn_In(+1) → Sn_In–Sn_In(+2)", "binding_eV": {"HSE06": -0.44}}], "between_neutral_defects_in_HSE06": {"binding_eV": {"HSE06": -0.44}, "with_their_carriers_in_the_crystal": ["Sn_In–Sn_In(+2)", "Sn_In(+1)"]}}, "stable_charges_in_HSE06": [2], "charge_transition_levels": [], "parts_alone": {"Sn_In": {"stable_charges_in_HSE06": [1], "charge_transition_levels": []}}, "states": [{"method": "HSE06", "charge": 2, "stable_for_fermi_levels_eV": [0.0, 2.98], "net_spin_μB": 0, "structure": "One Sn lies on a 6-fold site of In, with 6 O at 2.06 to 2.11 Å. One Sn lies on a 6-fold site of In, with 6 O at 2.06 to 2.11 Å. Those two atoms are 3.29 Å apart.", "energy_eV": {"HSE06": -857.763}, "of_which_Kumagai_Oba_correction_eV": 0.571, "nearest_atoms": ["Sn 0.82 -1.43 0.00", "Sn -0.82 1.43 0.00", "O 2.40 -2.29 -0.99", "O -2.40 2.29 0.99", "O 0.79 -3.23 0.99", "O -0.79 3.23 -0.99", "O 2.37 -0.50 1.08", "O -2.37 0.50 -1.08", "O 0.75 2.31 1.08", "O -0.75 -2.31 -1.08", "O -0.77 -0.45 0.98", "O 0.77 0.45 -0.98"], "next_state_found": {"method": "HSE06", "higher_by_eV": {"HSE06": 0.02}, "net_spin_μB": 0, "structure": "One Sn lies on a 6-fold site of In, with 6 O at 2.05 to 2.14 Å. One Sn lies on a 6-fold site of In, with 6 O at 2.05 to 2.14 Å. Those two atoms are 3.30 Å apart."}}], "search": {"charges_tried": [0, 1, 2], "r2SCAN_relaxations_in_the_small_cell": 123, "r2SCAN_relaxations_in_the_main_cell": 9, "HSE06_relaxations": 3}, "host_crystal": {"lattice": "relaxed in r²SCAN", "primitive_cell_Å": ["6.6339 0.0247 0.0277", "-1.6478 2.8541 0.0000", "1.6985 0.9806 8.6079"], "atoms_Å": ["Ga 1.6543 2.8578 0.0470", "In 1.6927 2.8800 5.5759", "Ga 0.0327 1.9216 2.4968", "O 1.6350 2.8467 2.2002", "O 0.0520 1.9327 0.3436", "O 6.6606 1.9428 4.4664", "O 5.0066 0.9878 6.7130", "Zn 1.6929 0.9774 8.5639", "In 5.0097 2.8923 5.5897", "Zn 3.3403 1.9285 2.5878", "O 5.0529 2.9173 2.3209", "O 3.2680 1.8868 0.2505", "O 3.3670 1.9440 4.5695", "O 1.6662 0.9620 6.5822"], "static_permittivity_in_r2SCAN_xx_yy_zz": [9.2, 9.1, 17.2], "supercells": {"small": {"atoms": 84, "nearest_image_Å": 9.9}, "main": {"atoms": 168, "nearest_image_Å": 13.2, "matrix": [[-2, -3, 1], [0, 3, -1], [-1, -3, -1]], "k_point": [0.147, 0.187, -0.292]}, "large": {"atoms": 336, "nearest_image_Å": 17.3}}}, "run_times": ["search of many r²SCAN relaxations, four at a time, in the small cell, 5 runs (84 atoms): 496 to 1,436 s each on 16 vCPUs (AMD EPYC).", "r²SCAN relaxation, in the main cell, 10 runs: 66 to 159 s each on 8 vCPUs (AMD EPYC).", "HSE06 band edges, in the primitive cell (14 atoms): 20 s on 32 vCPUs (AMD EPYC).", "r²SCAN band edges, in the primitive cell, 2 runs (14 atoms): 8 to 75 s each on 32 vCPUs (AMD EPYC).", "HSE06 relaxation, in the main cell, 4 runs: 7 s each on one H100.", "r²SCAN relaxation, in the large cell: 64 s on 32 vCPUs (AMD EPYC).", "r²SCAN relaxation, in the large cell: 7 s on one H100.", "PBE0 relaxation, in the main cell, 2 runs: 6 to 7 s each on one H100.", "PBE0 band edges, in the primitive cell (14 atoms): 19 s on 32 vCPUs (AMD EPYC)."]}